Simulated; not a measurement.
{"formula": "ScTiZn2", "space_group": "Fm-3m", "property": "optical response and colour of a metal", "method": {"name": "r²SCAN", "program": "dft", "known_error": "In our tests on 21 metals, its reflectance near 633 nm missed the measured one by 4 percentage points in the median, but by 19 to 28 in copper, TiN and AuAl₂, and in an earlier test by 38 in VN."}, "notes": ["The spectrum is that of independent particles, without local fields or spin–orbit coupling. The free electrons' damping isn't calculated, but taken as 0.1 eV. The transitions between bands are smeared by 0.1 eV, and their lifetimes, which would smooth peaks and dips, are left out.", "A reflectance is a flat surface's at normal incidence, and the colour is that of its mirror reflection in daylight. They and ε are means over polarisations. The film is free-standing and has that mean ε, and the sunlight is AM1.5G. The sphere is far smaller than the wavelength, and a value for a range is a mean over photon energy. The dip is the lowest clear local minimum from 390 to 750 nm, and its place is only rough.", "These are the figures of the magnetic order that is given, and can change much with that order. The plasma energy and colour can be far off if the moments are false. Its magnetic order, with its orbitals, has less symmetry than the structure, and so adds to any difference between polarisations. Domains, or warmth, would average that part out.", "The lowest plasmon is taken as the first energy at which ε₁ rises through zero with an ε₂ under 2, or under 5 if that zero is sharp. The strongest peak of energy loss can lie far higher. Over 8 eV ε₁ often grazes zero, so the plasmon can be many eV wide, and another zero could have counted. Its energy hasn't been tested against measurement.", "The remaining notes are on the crystal's structure and ground state.", "r²SCAN can give a metal moments that are too large, or that the real one lacks, and can choose the wrong order."], "caution": "The crystal's structure or ground state is in some doubt; see the notes after the results.", "values": {"unscreened_plasma_energy_of_free_electrons_eV": 3.18, "polarisation_of_plasmon_and_onset": "in the direction in which the crystal conducts best", "lowest_plasmon_eV": 14.15, "interband_onset_eV": null, "reflectance_percent": {"450 nm": 49, "550 nm": 42, "633 nm": 50, "650 nm": 52}, "permittivity_at_633_nm": {"ε1": -1.3, "ε2": 14}, "dip_in_reflectance": {"wavelength_nm": 550, "reflectance_percent": 42}, "interband_ε2": {"0.5 eV": 30, "0.75 eV": 21, "1 eV": 19, "1.25 eV": 22, "1.5 eV": 28, "2 eV": 13, "3 eV": 13, "5 eV": 5.7}, "plasmonic_quality_−ε1/ε2_at_633_nm": 0.09, "colour_CIELAB": {"L*": 72, "a*": 6, "b*": -5, "C*": 8}, "sunlight_absorbed_by_an_opaque_piece_percent": 48, "daylight_through_a_10_nm_film_percent": 33, "width_of_hyperbolic_range_eV": null, "absorption_of_a_small_sphere_in_water_um2_per_um3": {"400 to 700 nm": 17, "700 to 1350 nm": 5.4}, "mean_interband_ε2_from_800_to_2500_nm": 23}, "structure": {"cell": {"a": 6.478}, "sites": [["Sc", "4a", 0, 0, 0], ["Ti", "4b", 0.5, 0.5, 0.5], ["Zn", "8c", 0.25, 0.25, 0.25]], "relaxed_in": "r²SCAN", "starting_structure": "a calculated one from the Open Quantum Materials Database"}, "ground_state": {"method": "r²SCAN", "program": "dft", "energy_above_hull_meV_per_atom": 39, "magnetic_order": "antiferromagnetic"}, "notes_on_the_results": {"notes": ["The free electrons' plasma energy is 3.18 eV (3.3 along a, 3.3 along b and 2.9 along c). The plasmon is given for light polarised in the direction in which the crystal conducts best. That polarisation's ε₁ first rises through zero at 0.99 eV, but with an ε₂ of 19 that is too damped to count as a plasmon. The lowest zero that is sharp, or has little loss, is the plasmon at 14.15 eV.", "Up to 8 eV, the mean ε₂ of the transitions between bands has local peaks of 28 at 1.5 eV, 16 at 2.7 eV and 10 at 6.6 eV. For light polarised in the direction in which the crystal conducts best, the ε₂ of the transitions between bands is already over 1 at 0.3 eV, the lowest energy that is looked at, so no onset is given. A clear window, in which it stays under 1 just above the plasmon, is looked for only where the plasmon lies under 5 eV.", "Between 0.5 and 5 eV, a small sphere of it in water absorbs with its most prominent peak at 4.98 eV, where its cross-section for each volume is 69 μm² per μm³ and ε is −0.60 + 6.0i for the polarisation that absorbs most. The sphere's plasmon needs ε₁ near −3.5 and a small ε₂.", "From 0.69 eV to 0.98 eV, ε₁ is negative for one polarisation and positive for another, and that is the widest of several such stretches. But to count as hyperbolic it has to be larger in size than ε₂ in both, and no such range is 0.05 eV wide. Within that stretch it comes nearest at 0.74 eV, where ε is −6.9 + 25i along a and 5.5 + 20i along c.", "The order of its spins splits polarisations that the structure makes alike, so its contrast between polarisations and any hyperbolic range may owe something to that order, and aren't given as values.", "The remaining notes are on the crystal's structure and ground state.", "In its magnetic order, a distortion strains the crystal by up to 1.2%, which is averaged out in the structure that is given."]}, "run_times": {"this_property": ["r²SCAN single point with independent-particle optics (8 atoms, 640 k-points, 320-point k-mesh for the optics, 109 bands, k·p interpolation between the k-points, spin-polarised): 2.0 min on 4 vCPUs (Intel Xeon)."]}}